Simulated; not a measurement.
{"formula": "BaSr2Ga2Al3", "space_group": "P6_3/mmc", "property": "optical response and colour of a metal", "method": {"name": "r²SCAN", "program": "dft", "known_error": "In our tests on 21 metals, its reflectance near 633 nm missed the measured one by 4 percentage points in the median, but by 19 to 28 in copper, TiN and AuAl₂, and in an earlier test by 38 in VN."}, "notes": ["The spectrum is that of independent particles, without local fields or spin–orbit coupling. The free electrons' damping isn't calculated, but taken as 0.1 eV. The transitions between bands are smeared by 0.1 eV, and their lifetimes, which would smooth peaks and dips, are left out.", "A reflectance is a flat surface's at normal incidence, and the colour is that of its mirror reflection in daylight. They and ε are means over polarisations. The film is free-standing and has that mean ε, and the sunlight is AM1.5G. The sphere is far smaller than the wavelength, and a value for a range is a mean over photon energy.", "The lowest plasmon is taken as the first energy at which ε₁ rises through zero with an ε₂ under 2, or under 5 if that zero is sharp. The strongest peak of energy loss can lie far higher. Over 8 eV ε₁ often grazes zero, so the plasmon can be many eV wide, and another zero could have counted. Its energy hasn't been tested against measurement."], "values": {"unscreened_plasma_energy_of_free_electrons_eV": 2.73, "least_unscreened_plasma_energy_over_polarisations_eV": 2.11, "polarisation_of_plasmon_and_onset": "across c", "lowest_plasmon_eV": 11.19, "interband_onset_eV": null, "reflectance_percent": {"450 nm": 50, "550 nm": 55, "633 nm": 55, "650 nm": 55}, "permittivity_at_633_nm": {"ε1": 1.1, "ε2": 23}, "interband_ε2": {"0.5 eV": 28, "0.75 eV": 32, "1 eV": 38, "1.25 eV": 27, "1.5 eV": 18, "2 eV": 23, "3 eV": 13, "5 eV": 5.8}, "colour_CIELAB": {"L*": 79, "a*": 0, "b*": 4, "C*": 4}, "sunlight_absorbed_by_an_opaque_piece_percent": 45, "daylight_through_a_10_nm_film_percent": 23, "width_of_hyperbolic_range_eV": 0.0, "absorption_of_a_small_sphere_in_water_um2_per_um3": {"400 to 700 nm": 16, "700 to 1350 nm": 5.5}, "mean_interband_ε2_from_800_to_2500_nm": 30}, "structure": {"cell": {"a": 5.795, "c": 14.4}, "sites": [["Ba", "2a", 0, 0, 0], ["Sr", "4f", "1/3", "2/3", 0.1231], ["Ga", "4f", "1/3", "2/3", 0.6074], ["Al", "6h", 0.8381, 0.6762, 0.25]], "relaxed_in": "r²SCAN", "starting_structure": "a calculated one, made by putting other elements into a structure from the Materials Project or the Crystallography Open Database and relaxing it with the learned potential PET-OMat"}, "ground_state": {"method": "r²SCAN", "program": "dft", "energy_above_hull_meV_per_atom": 0, "magnetic_order": "none"}, "notes_on_the_results": {"notes": ["The free electrons' plasma energy is 2.73 eV (3.0 across c and 2.1 along c). The plasmon is given for light polarised across c, where the crystal conducts best. That polarisation's ε₁ first rises through zero at 0.49 eV, but with an ε₂ of 43 that is too damped to count as a plasmon. The lowest zero that is sharp, or has little loss, is the plasmon at 11.19 eV.", "Up to 8 eV, the mean ε₂ of the transitions between bands has local peaks of 38 at 1.0 eV and 24 at 1.9 eV. For light polarised across c, the ε₂ of the transitions between bands is already over 1 at 0.3 eV, the lowest energy that is looked at, so no onset is given. A clear window, in which it stays under 1 just above the plasmon, is looked for only where the plasmon lies under 5 eV.", "The absorption of a small sphere of it in water has no strong, clear peak between 0.5 and 5 eV, but rises to 81 μm² per μm³ by 5 eV. The sphere's plasmon needs ε₁ near −3.5 and a small ε₂.", "From 1.08 eV to 1.47 eV, ε₁ is negative for one polarisation and positive for another, and that is the widest of several such stretches. But to count as hyperbolic it has to be larger in size than ε₂ in both, and no such range is 0.05 eV wide. Within that stretch it comes nearest at 1.19 eV, where ε is −6.2 + 32i across c and 6.8 + 33i along c."]}, "run_times": {"this_property": ["r²SCAN single point with independent-particle optics (16 atoms, 192 k-points, 211 bands, k·p interpolation between the k-points): 2.2 min on 4 vCPUs (AMD EPYC)."]}}